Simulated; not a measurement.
{"formula": "KSrP", "space_group": "Pnma", "property": "refractive index and optical absorption", "method": {"name": "r²SCAN+rVV10 by independent particles, moved to HSE06's gap, without excitons, local fields, phonons or spin–orbit coupling", "program": "dft", "known_error": "In our tests on 54 crystals with direct gaps over 1.2 eV, it missed the refractive index measured below the gap by 3% on average, while Abbe numbers were about a quarter too high, and absorption near the edge was often only half the measured."}, "notes": ["The onsets share the error of HSE06's gap. In our tests on 150 semiconductors to which it gave 1 to 4 eV, HSE06 missed the measured gap by 0.3 eV on average, and was up to about 1 eV too narrow in ionic ones.", "The remaining notes are on the crystal's structure and ground state.", "The gap in r²SCAN+rVV10 is typically 20 to 30% too narrow, by our tests."], "values": {"refractive_index_at_long_wavelengths": 2.37, "electronic_permittivity": 5.64, "refractive_index_at_589_nm": 2.67, "refractive_index_at_589_nm_by_polarisation": {"along a": 2.73, "along b": 2.62, "along c": 2.64}, "birefringence_at_long_wavelengths": 0.047, "birefringence_at_589_nm": 0.112, "abbe_number": null, "onset_of_direct_absorption_at_1_per_μm_eV": 2.53, "onset_above_band_gap_eV": 0.25, "onset_of_direct_absorption_at_10_per_μm_eV": 3.05, "direct_absorption_at_589_nm_per_μm": 0, "efficiency_of_an_ideal_solar_cell_0.5_μm_thick_by_direct_absorption_percent": 10.5}, "structure": {"cell": {"a": 8.366, "b": 5.084, "c": 8.844}, "sites": [["K", "4c", 0.0144, 0.25, 0.1736], ["Sr", "4c", 0.1537, 0.25, 0.5862], ["P", "4c", 0.2887, 0.25, 0.9038]], "relaxed_in": "r²SCAN+rVV10", "starting_structure": "a calculated one from the Open Quantum Materials Database"}, "ground_state": {"method": "r²SCAN+rVV10", "program": "dft", "energy_above_hull_meV_per_atom": 0, "magnetic_order": "none"}, "notes_on_the_results": {"notes": ["Every transition is moved up by 0.28 eV, which makes the least direct gap 2.28 eV, as in HSE06. That is also its band gap.", "The transition across r²SCAN+rVV10's least direct gap, at Γ, is forbidden or nearly so: its Kane energy 2|p|²/m is under 0.01 eV. The first transition at that point whose mean Kane energy is 1 eV or more lies 0.19 eV higher.", "Some polarisation reaches 1 per μm at 2.48 eV, and at 2.92 eV all of them do, a spread of 0.44 eV. By axis, it is first reached at 2.48 eV along a, 2.68 eV along b and 2.92 eV along c.", "Up to 9 eV, the mean ε₂, smoothed by 0.1 eV, has a peak of 10 at 3.7 eV.", "The mean index rises by 0.3452 from 656 to 486 nm, for an Abbe number of 4.8, which doesn't count, since the crystal absorbs at or near those wavelengths.", "Sunlight (AM1.5G) offers 9.2 mA/cm² above the band gap of 2.28 eV, of which a film 500 nm thick on a mirror, with no reflection at its front, absorbs 5.8. With only the radiative loss of a perfect absorber with that gap, a film's efficiency would be 10.5%."]}, "run_times": {"this_property": ["HSE06 single point with band energies (12 atoms, 45 k-points, bands at 8 k-points): 19 s on 16 vCPUs (Intel Xeon).", "r²SCAN+rVV10 single point with independent-particle optics (12 atoms, 54 k-points, 134 bands, k·p interpolation between the k-points): 89 s on 4 vCPUs (Intel Xeon).", "r²SCAN+rVV10 single point with independent-particle optics (12 atoms, 54 k-points, 1 k-point for the optics, 44 empty bands): 51 s on 4 vCPUs (Intel Xeon).", "Together these used 14 vCPU-minutes."]}}